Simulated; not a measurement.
{"formula": "Ag3AuSe2", "space_group": "I4_132", "property": "point defect", "of": {"defect": "Sr on Ag's site"}, "method": {"name": "DD-RSH-CAM supercell at one k-point, with the atoms held where r²SCAN left them after a search in PBEsol, and corrected for its size", "program": "VASP 6.6.1, with our DFT code for the band gap and the permittivities, and pydefect 0.10.1 for the correction", "known_error": "Seventeen donors' levels were 0.19 eV from measured ones on average, but the six deeper than 0.1 eV were 0.4 off and the worst 1.7."}, "notes": ["Only the nearest neighbours are listed, so longer bonds may be left out.", "A shallow level's depth isn't the hybrid's own, since the model takes its mass and permittivity from the study in r²SCAN.", "The remaining notes are on the crystal's structure and ground state.", "r²SCAN puts Cu's and Ag's filled d levels too high, so such a compound's gap is typically 0.6 to 1.1 eV too narrow, and can close."], "caution": "Some of these results are doubtful; see the notes after them.", "values": {"host_band_gap_eV": 0.94, "stable_charges": [1, 0], "transition_levels": [{"charges": "+1/0", "above_valence_band_eV": 0.94, "below_conduction_band_eV": 0.0, "kind": "shallow donor"}]}, "structure": {"cell": {"a": 10.036}, "sites": [["Ag", "24f", 0.3708, 0, 0.25], ["Au", "8a", 0.125, 0.125, 0.125], ["Se", "16e", 0.2675, 0.2675, 0.2675]], "relaxed_in": "r²SCAN", "starting_structure": "a measured one from the Crystallography Open Database"}, "ground_state": {"method": "r²SCAN", "program": "our DFT code", "energy_above_hull_meV_per_atom": 0, "magnetic_order": "none"}, "notes_on_the_results": {"notes": ["Those differ slightly, which adds to the error of any difference between the runs, and can by itself fail a check.", "Charges from +1 to −1 were calculated, in a supercell of 48 atoms whose images lie 10.0 Å apart. There, at one mean-value k-point, away from Γ, VASP relaxed ten defect structures with PBEsol, and then, with r²SCAN, the best at each charge that the defect held. A relaxation stops, often at its first step in the second functional, once it is predicted to gain under 4 meV more in the first or 8 meV in the second, and that gain is counted. One that runs out of steps may have up to 50 meV left. The size correction (after Kumagai and Oba) uses a static permittivity of 21, from our DFT code's perturbation theory with r²SCAN. That functional gives this crystal a direct gap of only 0.43 eV, so the permittivity is a rough one, from a coarse k-mesh that avoids the points of high symmetry.", "VASP then ran DD-RSH-CAM on two of the defect's structures and on the perfect cell, with the atoms held. Those are the states that were stable in r²SCAN or might become so, and the hybrid hasn't tested any other charge. The valence-band top is the perfect cell's highest level, moved by r²SCAN's step from its k-point to the true top, and the gap of 0.9 eV is DD-RSH-CAM's by our DFT code. These values leave out spin–orbit coupling, which widens the ground state's gap by 0.02 eV. DD-RSH-CAM's share of exact exchange falls from 100% at short range to 8% at long range, which is the inverse of the crystal's electronic permittivity, and is half way between at 0.4 Å. Where a band edge is made of d levels whose shell isn't full, DD-RSH-CAM's gap can be far too wide: by 1 to 3 eV in the monoxides from MnO to NiO (Liu et al., 2020, J. Phys.: Condens. Matter 32, 015502). In our tests it is 0.7 eV too wide in TiO₂, whose shell is empty, and in LiCoO₂, whose cobalt has no moment, it is 6.5 eV where HSE06 gives 4.2.", "As the Fermi level rises through the gap, the defect's charge goes from +1 to 0. (+1/0) is shallow: no deeper state of its electron was found, and a hydrogen-like model with a calculated band mass of 0.2 free-electron masses binds it by under 0.01 eV. No negative state was found to be stable in the gap.", "Counting from the valence-band top, the study from r²SCAN's energies, in HSE06's gap of 0.9 eV, has (+1/0) shallow, under 0.01 eV from the conduction-band bottom by a hydrogen-like model.", "At a charge of +1, it has 4 Se at 2.92 to 3.03 Å, 4 Ag at 3.25 to 3.48 Å and 2 Au at 3.38 Å, where Ag had 4 Se at 2.76 to 2.88 Å, 4 Ag at 3.04 to 3.11 Å and 2 Au at 3.04 Å, and lies 0.4 Å off the site.", "In DD-RSH-CAM some of the charge is in a band at a charge of 0, so that state is left out.", "At a charge of −1 the extra electrons spread widely from each of the search's usual starting structures that settled in PBEsol, whose conduction band lies too low. So four distorted starting structures were relaxed again at a k-point where that band lies 0.91 eV higher. None gave a settled structure with those electrons localised in the gap. A DX centre isn't ruled out.", "These further numbers aren't settled. A state at a charge of 0 isn't counted, since some of the charge is in a band. If it is counted, then by DD-RSH-CAM's own states, at +1 and 0, (+1/0) lies 0.57 eV inside the conduction band. The energy of so spread an electron depends on the cell. At its one k-point, the perfect crystal's lowest empty level lies 0.78 eV above the conduction-band bottom, and the electron gains up to 0.15 eV by exchange with itself.", "The remaining notes are on the crystal's structure and ground state.", "The ground state's band edges weren't searched for again with spin–orbit coupling, so its gap with that may be too wide."]}, "run_times": {"this_property": ["Our DFT code, r²SCAN DFPT permittivity and Born charges with their ground state (24 atoms, 5×5×5 k-mesh, further k-points of its own for the field's response): 2.5 min on 16 vCPUs (AMD EPYC).", "Our DFT code, RPA@r²SCAN dielectric matrix at one q-point with its ground state (24 atoms, 1 k-point, 2,109 empty bands, 100 eV screening cutoff): 63 s on 16 vCPUs (AMD EPYC).", "Our DFT code, DD-RSH-CAM single point, 2 runs (24 atoms, 3×3×3 k-mesh): 92 s to 2.5 min each on 16 vCPUs (AMD EPYC).", "Our DFT code, HSE06 single point, 2 runs (24 atoms, 3×3×3 k-mesh): 1.7 min each on 16 vCPUs (AMD EPYC).", "Our DFT code, r²SCAN single point with band energies (24 atoms, 32 k-points, bands at 4 k-points): 22 s on 4 vCPUs (AMD EPYC).", "Our DFT code, r²SCAN DFPT permittivity and Born charges with their ground state (24 atoms, 3×3×3 k-mesh): 12 min on 16 vCPUs (AMD EPYC).", "Our DFT code, r²SCAN DFPT Γ-point phonons with their ground state (24 atoms, 3×3×3 k-mesh): 35 min on 16 vCPUs (AMD EPYC).", "pydefect, finite-size charge corrections, 10 runs: 2 to 4 s each on 4 vCPUs, summing to 24 s.", "Its runs, timed or not, include those on the perfect crystal, and the semilocal search for the defect's structures."]}}